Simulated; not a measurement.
{"formula": "NbRhAs2", "space_group": "Pnma", "property": "plasma frequency and Fermi velocity", "method": {"name": "r²SCAN", "program": "The DFT code and BoltzTraP2 26.3.1", "known_error": "In our tests on 28 metals, its plasma frequencies missed the measured ones by 13% in the median and were mostly too high, most of all in the magnets Fe and FeSn, at 1.7 and 2.6 times the measured."}, "notes": ["BoltzTraP2 interpolated the bands from 372 irreducible k-points. The sums over the Fermi surface are at 300 K, without spin–orbit coupling. The plasma frequency is Drude's, unscreened. All electrons are taken to have one mean free path λ, which isn't calculated. Correlations that make electrons heavier are left out."], "values": {"plasma_frequency_eV": 3.1, "rms_fermi_velocity_1e5_m_per_s": 3.71, "resistivity_times_mean_free_path_1e-16_ohm_m2": 21.2, "lowest_plasma_frequency_eV": 2.5, "highest_plasma_frequency_eV": 3.38, "resistivity_times_mean_free_path_along_best_axis_1e-16_ohm_m2": 17.9, "resistivity_times_mean_free_path_along_worst_axis_1e-16_ohm_m2": 29.0}, "structure": {"cell": {"a": 5.705, "b": 3.558, "c": 12.856}, "sites": [["Nb", "4c", 0.0033, 0.25, 0.1721], ["Rh", "4c", 0.0078, 0.25, 0.4093], ["As", "4c", 0.1601, 0.25, 0.6964], ["As", "4c", 0.1871, 0.25, 0.9623]], "relaxed_in": "r²SCAN", "starting_structure": "a calculated one from the Alexandria database"}, "ground_state": {"method": "r²SCAN", "program": "dft", "energy_above_hull_meV_per_atom": 15, "magnetic_order": "none"}, "notes_on_the_results": {"notes": ["The plasma frequency is 3.38 eV along b, 3.34 along a and 2.50 along c, with a root mean square of 3.10. On their own k-mesh, these sums have 0.44 states per eV and atom at the Fermi level.", "The resistivity times λ is 17.9 × 10⁻¹⁶ Ω m² along b, 19.4 along a and 29.0 along c, with a harmonic mean of 21.2."]}, "run_times": {"this_property": ["r²SCAN single point with band energies, 5 runs (16 atoms, 160 k-points): from 12 s (bands at 150 k-points) to 86 s (bands at 320 k-points) on 16 vCPUs, summing to 3.0 min.", "BoltzTraP2, band interpolation and Boltzmann transport, 3 runs (16 atoms, 9 bands): from 4 s (64 irreducible k-points) to 5 s (372 irreducible k-points) on 4 vCPUs, summing to 13 s.", "Together these used 49 vCPU-minutes."]}}